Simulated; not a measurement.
{"step": "Mo((CH3)3CN)2(N(CH3)2)2* + H* → Mo((CH3)3CN)2(N(CH3)2)* + HN(CH3)2*", "face": "Mo₅Si₃(110)", "about": "Part of a network of reactions for the thermal atomic layer deposition of Mo5Si3 on itself. The slab was cut from the crystal at rev-vdW-DF2's lattice (a = 9.661, c = 4.905 Å), and is 6.8 Å thick, with its lowest 39% of atoms held and Si outermost. In rev-vdW-DF2 it had the lowest surface energy of 18 endings of 3 low-index faces that aren't polar, each in its smallest cell, at chemical potentials midway between those of the film's equilibria with its two neighbouring solids. In rev-vdW-DF2's tests of this slab with Cl, CO and an adatom, a finer k-mesh than the energies' moved an energy of adsorption by up to 0.01 eV (0.7%), a wider cell (where the site was the same) by 0.010 eV (0.5%), and more held layers by 0.11 eV (5.8%), where the percentages are of those energies' mean size.", "method": "Plane-wave PAW DFT in our DFT code. rev-vdW-DF2 made the structures and vibrations, from starts that learned potentials proposed, and r²SCAN+rVV10, optB88-vdW and RPBE are single points on those structures. optB88-vdW is close kin to rev-vdW-DF2, so their agreement shows little, and RPBE has no dispersion, so it binds large fragments too weakly. A star marks what is adsorbed. Each fragment is alone in its cell on a clean face, where a film that grows is crowded and rough. Energies are electronic, with no zero-point energy unless they say so. The slab is Mo50Si40, with its lowest 35 atoms held, in a cell of 1.68 nm² by 27.5 Å, with a dipole correction. Its k-mesh is 2×2 shifted for structures and 3×3 shifted for energies, which are extrapolated from a Gaussian smearing of 0.2 eV. Each energy had a search for lower electronic states. rev-vdW-DF2's also tested for a magnet, and the other methods have spin only where it found one. Wavenumbers are with the slab held still, so by the reduced mass the stretch of a bond to one of its atoms is too low, by up to about half where that atom is much the lighter. Reactants and products are each at their lowest found, and apart, from runs that aren't among those timed here. For a metal complex that any cycle doses, a whole silane, H2, O2, O3 and N2O, that is only among the forms in which it lands from the gas. Atoms count as bonded within 1.22 times the sum of their covalent radii plus 0.1 Å, and hollows of different stacking aren't told apart.", "search": "The learned potential PET-MAD began 18 scans and 40 guesses with the bonds half made, and refined the lowest. Another learned potential climbed from 32 copies of the lowest tops. DFT tried 2 of the lowest paths, and a lower one may exist. Moves between sites and conformers are taken to be faster than the step. One calculator jumped between all these structures, which is the likely cause of any warning on its trajectory's energy.", "known_errors": ["Against 15 barriers of small molecules on Ru, Rh, Ir and NiAl, derived from measurements (three are those of functionals that match molecular beams, one of them RPBE), the mean absolute error was 0.41 eV (46% of the mean size) in rev-vdW-DF2, 0.50 (55%) in r²SCAN+rVV10, 0.35 (39%) in optB88-vdW and 0.16 (18%) in RPBE. On average rev-vdW-DF2 put the 7 from the gas 0.56 eV (77%) too low, the 5 splittings on the surface 0.29 eV (31%) too low and the 3 recombinations 0.28 eV (22%) too high. In rev-vdW-DF2, 29 differences between them of over 0.2 eV (0.87 on average) were 58% off, and 86% had the right sign. So rev-vdW-DF2 missed our pass mark (0.2 eV and 25%, with differences under 50% off and 85% right in sign). RPBE met it. Trends between faces are barely tested. No measured case had a halogen, a precursor or a large ligand, or was on Mo or a silicide.", "In all 26 whole reactions that were checked against tabulated enthalpies (of metal halides, carbonyls and RuO₄), all four methods put the way from the gaseous precursor to the film too far uphill, by a mean 1.6 to 1.9 eV a molecule (47% to 57% of the mean size). Their spread doesn't show this error, and how it's shared among the steps is unknown.", "A random 162 steps were searched again on PET-MAD alone, about three times as hard and from another seed. In rev-vdW-DF2 its top was over 0.1 eV lower (about 14% of a typical barrier) in 24, and that much higher in 11. Only 10 of the lower ones were converged saddles that lead to the products, and those were at most 0.5 eV lower.", "As a test of the program alone, VASP made r²SCAN+rVV10 single points on the same structures for 1099 steps of smaller fragments without spin. Its barriers differed from our DFT code's by a mean 0.004 eV (0.6% of their mean size), and by at most 0.03."], "outcome": "The top is a saddle that was converged on DFT's forces, with a negative curvature along its mode. DFT relaxations from its two sides gave the structures before and after it. Those could stop at 0.05 eV/Å, so either may be a shelf and no true minimum. It's the highest point of a path of several stages, not all of which DFT followed.", "top_above_the_reactants_eV": {"rev-vdW-DF2": 1.49, "r²SCAN+rVV10": 1.66, "optB88-vdW": 1.52, "RPBE": 1.47, "range": "0.19 eV, 12% of their mean size (0.17 eV without RPBE)"}, "reaction_energy_eV": {"rev-vdW-DF2": -0.62, "r²SCAN+rVV10": -0.56, "optB88-vdW": -0.51, "RPBE": 0.14, "range": "0.76 eV, 166% of their mean size (0.11 eV without RPBE)", "signs": "differ, but only by RPBE's"}, "rates": {"about": "By transition-state theory, at kT/h over the highest in free energy of the top and the two sides, with no tunnelling, diffusion or count of equivalent paths. Where two fragments meet, a constant is per site, and is to be multiplied by both coverages. The adsorbate's atoms vibrate harmonically on a rigid slab, with imaginary modes and those under 50 cm⁻¹ raised to that, which understates the entropy of what is loosely bound.", "°C": [200, 300, 400], "forward": {"rev-vdW-DF2_zero_point_change_to_the_top_eV": -0.07, "rev-vdW-DF2_prefactor_over_the_top_at_300_°C_per_s": "1.3e+13", "log10_rate_constant_per_s": {"rev-vdW-DF2": [-2.1, 0.6, 2.5], "r²SCAN+rVV10": [-3.9, -0.9, 1.3], "optB88-vdW": [-2.4, 0.4, 2.3], "RPBE": [-1.8, 0.8, 2.7], "range": [2.1, 1.7, 1.4], "range_without_RPBE": [1.8, 1.5, 1.2]}}, "backward": {"rev-vdW-DF2_zero_point_change_to_the_top_eV": -0.19, "rev-vdW-DF2_prefactor_over_the_top_at_300_°C_per_s": "3.4e+13", "log10_rate_constant_per_s": {"rev-vdW-DF2": [-6.9, -3.3, -0.7], "r²SCAN+rVV10": [-8.1, -4.3, -1.6], "optB88-vdW": [-6.2, -2.7, -0.2], "RPBE": [1.4, 3.6, 5.1], "range": [9.5, 7.9, 6.7], "range_without_RPBE": [1.9, 1.6, 1.4]}}}, "in_rev-vdW-DF2": {"apart": {"Mo((CH3)3CN)2(N(CH3)2)2*": "Mo to 1 Si; N to 1 Si (×2)", "H*": "H to 2 Mo", "Mo((CH3)3CN)2(N(CH3)2)*": "Mo to 3 Mo and 3 Si; N to 2 Mo; N to 1 Si", "HN(CH3)2*": "N to 1 Mo"}, "along_the_path": {"before": {"eV_against_the_top_on_the_structures_mesh": -0.87, "parting_Mo1–N34_Å": 1.98, "forming_N34–H48_Å": 3.5, "bonded": "Mo to 1 Si; N to 1 Si; H to 2 Mo"}, "top": {"eV_against_the_top_on_the_structures_mesh": 0.0, "parting_Mo1–N34_Å": 2.1, "forming_N34–H48_Å": 1.51, "bonded": "Mo to 1 Si; N to 1 Si; H to 2 Mo"}, "after": {"eV_against_the_top_on_the_structures_mesh": -0.94, "parting_Mo1–N34_Å": 2.26, "forming_N34–H48_Å": 1.04, "bonded": "Mo to 1 Si; N to 1 Si"}}, "at_the_top": {"bonds_to_the_slab_Å": {"Mo1–Si(s)": [3.01], "N43–Si(s)": [1.93], "H48–Mo(s)": [2.09, 2.16]}, "own_bonds_Å": {"C2–C6": 1.54, "C6–C7": 1.54, "C6–C11": 1.54, "Mo1–N15": 1.76, "C6–N15": 1.44, "C16–C20": 1.54, "C20–C21": 1.54, "C20–C25": 1.54, "Mo1–N29": 1.75, "C20–N29": 1.45, "Mo1–N34": 2.1, "C30–N34": 1.46, "N34–C35": 1.46, "Mo1–N43": 2.22, "C39–N43": 1.49, "N43–C44": 1.49}, "bader_charge_e": -0.18, "bader_charges_e": {"Mo1": 1.98, "C2": 0.03, "C6": 0.39, "C7": 0.03, "C11": 0.03, "N15": -1.01, "C16": 0.03, "C20": 0.37, "C21": 0.02, "C25": 0.02, "N29": -0.98, "C30": 0.3, "N34": -1.03, "C35": 0.32, "C39": 0.29, "N43": -1.32, "C44": 0.28}, "work_function_eV": {"clean": 4.94, "with_it": 3.45}, "d_band_centre_of_the_bonded_atoms_when_clean_eV": -0.32, "largest_move_of_a_slab_atom_Å": 0.16, "wavenumbers_cm-1": "1150i 40 49 60 63 64 70 82 83 96 102 126 135 158 171 184 190 201 208 210 213 227 241 244 249 257 265 265 272 280 295 296 311 319 323 351 356 358 369 370 401 455 479 503 517 530 548 565 578 589 789 791 824 876 894 897 897 902 909 931 934 980 991 1007 1008 1009 1011 1022 1067 1067 1085 1105 1110 1127 1132 1139 1175 1183 1186 1187 1190 1193 1199 1219 1336 1339 1339 1342 1369 1372 1374 1375 1398 1401 1410 1412 1415 1419 1420 1421 1424 1426 1429 1432 1434 1435 1437 1441 1444 1445 1446 1449 1464 1466 2880 2888 2904 2909 2931 2934 2935 2942 2945 2946 2950 2951 2974 2983 2991 3003 3012 3013 3014 3016 3019 3021 3021 3022 3023 3025 3029 3032 3038 3059", "structure_Å": "Mo1 0.00 0.00 2.52; C2 -1.05 1.32 6.04; H3 -1.48 1.34 7.05; H4 -1.32 2.25 5.53; H5 0.04 1.27 6.12; C6 -1.59 0.10 5.27; C7 -3.12 0.20 5.11; H8 -3.50 -0.66 4.54; H9 -3.39 1.12 4.57; H10 -3.61 0.21 6.10; C11 -1.23 -1.19 6.03; H12 -1.62 -2.08 5.50; H13 -0.13 -1.30 6.12; H14 -1.66 -1.17 7.04; N15 -1.00 0.05 3.96; C16 2.67 -0.53 5.07; H17 3.60 -0.53 5.67; H18 2.33 -1.57 4.97; H19 1.91 0.04 5.62; C20 2.93 0.10 3.70; C21 3.42 1.55 3.87; H22 2.69 2.15 4.44; H23 4.37 1.54 4.43; H24 3.60 2.02 2.90; C25 4.00 -0.69 2.93; H26 4.95 -0.67 3.48; H27 3.71 -1.74 2.78; H28 4.17 -0.24 1.94; N29 1.70 0.09 2.92; C30 -1.46 -2.63 2.25; H31 -1.77 -2.72 3.31; H32 -1.49 -3.63 1.80; H33 -2.20 -1.99 1.74; N34 -0.12 -2.06 2.16; C35 0.85 -2.95 2.81; H36 0.73 -2.92 3.91; H37 0.69 -3.99 2.47; H38 1.87 -2.65 2.55; C39 0.53 3.05 2.68; H40 0.34 4.09 2.36; H41 0.37 2.97 3.77; H42 1.58 2.81 2.45; N43 -0.39 2.12 1.99; C44 -1.76 2.62 2.31; H45 -1.84 2.74 3.40; H46 -1.92 3.60 1.82; H47 -2.53 1.93 1.97; H48 0.26 -2.04 0.70; Si(s) -0.04 1.81 0.11; Mo(s) 1.21 -3.01 -0.98; Mo(s) -0.04 -0.71 -0.89"}}, "notes": ["Whatever has over nine atoms other than H is in a wider cell than the rest. Each energy is taken against its own cell's clean slab."], "run_times": ["a search for a fragment's poses with the learned potential PET-MAD (137 atoms): 2,046 s on 16 vCPUs (AMD EPYC).", "a search for a step's saddles with the learned potential PET-MAD (138 atoms): 3,539 s on 16 vCPUs (AMD EPYC).", "rev-vdW-DF2 search for a saddle and its ends in our DFT code, with the learned potential PET-MAD choosing the steps (138 atoms): 3,771 s on 16 vCPUs (AMD EPYC).", "rev-vdW-DF2 relaxation of a slab in our DFT code (90 atoms): 49 s on 16 vCPUs (AMD EPYC).", "rev-vdW-DF2 single point on a slab in our DFT code, with a search for lower electronic states, 2 runs (90 atoms): 149 to 664 s each on 16 vCPUs (Intel Xeon).", "r²SCAN+rVV10 single point on a slab in our DFT code, with a search for lower electronic states, 2 runs (90 to 138 atoms): 187 to 385 s each on 16 vCPUs (AMD EPYC, Intel Xeon).", "optB88-vdW single point on a slab in our DFT code, with a search for lower electronic states, 2 runs (90 to 138 atoms): 117 to 125 s each on 16 vCPUs (AMD EPYC, Intel Xeon).", "RPBE single point on a slab in our DFT code, with a search for lower electronic states, 2 runs (90 to 138 atoms): 66 to 100 s each on 16 vCPUs (AMD EPYC).", "searches for saddles and their ends with a learned potential, and not DFT (138 atoms): 24 s on one shared H100.", "rev-vdW-DF2 single point on a slab in our DFT code, with a search for lower electronic states (138 atoms): 256 s on 32 vCPUs (AMD EPYC).", "rev-vdW-DF2 force constants of an adsorbate by finite differences in our DFT code, 8 runs (138 atoms): 1,938 to 4,815 s each on 16 vCPUs (AMD EPYC, Intel Xeon)."]}